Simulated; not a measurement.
{"formula": "Ti6AuBi2", "space_group": "P-62m", "property": "magnetocrystalline anisotropy and orbital moments", "method": {"name": "r²SCAN with spin–orbit coupling, in the projected form, by second variation, summed by tetrahedra, without the spins' canting", "program": "dft", "known_error": "On 20 ferromagnetic metals in our tests, given their measured structures and orders, it had the measured easy direction for 16 and the anisotropy constant within a factor of two for 10, but another order can reverse its sign. r²SCAN has no unique form for spins that can tilt. On 60 random magnets with small cells, in the DFT code but with smearing, older PAW data and coarser k-meshes, the spin–orbit part in its multicollinear form, which we trust less, differed from the projected form's by a median of 21%, and had the other sign for 6."}, "notes": ["With so heavy an element, second variation can be a third off a self-consistent result.", "The anisotropy is for 0 K, and includes the dipolar energy. We haven't tested the orbital moments against measurements."], "caution": "The crystal's structure or ground state is in some doubt; see the notes after the results.", "values": {"anisotropy_constant_MJ_per_m3": 0.09, "anisotropy_energy_meV_per_magnetic_atom": 0.049, "easy_axis": "[120]", "hard_axis": "c", "direction_is_clear_of_the_k_point_error": false, "orbital_moments_μB": {"spins along [120]": {"Ti1": -0.009, "Au": 0.004}, "spins along a": {"Ti1": -0.011, "Au": 0.006}}}, "structure": {"cell": {"a": 7.415, "c": 3.645}, "sites": [["Ti", "3f", 0.3945, 0, 0], ["Ti", "3g", 0.7518, 0, 0.5], ["Au", "1a", 0, 0, 0], ["Bi", "2d", "1/3", "2/3", 0.5]], "relaxed_in": "r²SCAN", "starting_structure": "a calculated one from the Open Quantum Materials Database"}, "ground_state": {"method": "r²SCAN", "program": "dft", "energy_above_hull_meV_per_atom": 98, "magnetic_order": "antiferromagnetic", "kind_of_order_is_decided_in_this_method": false}, "notes_on_the_results": {"notes": ["In the calculated order, spins are opposed in all of the Ti1–Ti1 pairs at 3.64 Å and in all at 3.95 Å. An element's sites are numbered as they come in the structure. The real crystal's pattern can be another.", "Spin–orbit coupling is added to the collinear state by second variation. In r²SCAN the spin moments within atomic spheres are Ti1 ±0.59 and ±0.19 μB.", "The easiest direction comes out as [120]. Spins along a cost 0.049 meV per magnetic atom more, and along c, the hardest, 0.241. The barrier between the first two is K = 0.090 MJ/m³, to within about 0.106 from the k-points and how they are summed. K is too near its error, so which direction is easier isn't settled. The order has less symmetry than the crystal, and this is for the domain whose spins are reversed by the shortest step along [110] and kept by that along a.", "In meV per magnetic atom, the energy along a less that along [120] is made of −0.067 from spin–orbit coupling in second variation with smearing, +0.115 from removing the smearing and +0.001 from the dipolar fields between the atoms (without a sample's shape). Half the change in each element's spin–orbit energy is Ti −0.005, Au −0.102, Bi +0.049. That splits what two elements cause together equally between them, and would add up to the first part if second order were exact. The shares leave out what removing the smearing adds, so they are at best a rough guide to which element causes the anisotropy.", "Orbital moments are means over a site's atoms, projected on orthogonalised (Löwdin) atomic orbitals, in second variation, and positive where parallel to the atom's spin.", "The dipolar part is summed over the spin density of the run without spin–orbit coupling. It leaves out each atom's field on itself, taking an atom to be all the points that lie nearest to it.", "In its projected form, r²SCAN sees the spin density only along the direction that is being tested, so a tilt of the spins away from that direction has no exchange field. Symmetry lets the spins cant when they lie along some of these directions. The projected form leaves out the energy of that canting, which can exceed the whole anisotropy, and reverse its sign.", "The finest k-mesh has 3,375 points. The directions' energies are summed on it by tetrahedra, which have no smearing but converge more slowly with the k-mesh. The density, the spin and orbital moments and the elements' shares have a Gaussian smearing of 0.1 eV. The PAW data and the cutoff, of 462 eV, are the defaults of the DFT code.", "The remaining notes are on the crystal's structure and ground state.", "The magnetic order is undecided, since the lowest states are too close to rank with confidence. DFT often gives a metal weak moments that the real one lacks, so this one's may not be real.", "In its magnetic order, a distortion strains the crystal by up to 0.3%, which is averaged out in the structure that is given."]}, "run_times": {"this_property": ["r²SCAN single point (18 atoms, 5×5×5 k-mesh, spin-polarised): 86 s on 8 vCPUs (Intel Xeon).", "NumPy and SciPy, dipolar sum over the spin density: 11 s on 8 vCPUs (Intel Xeon).", "r²SCAN single point with force-theorem magnetic anisotropy, continued from the converged state, 2 runs (18 atoms, 5×5×5 k-mesh, spin-polarised): 8.3 min (10×10×10 k-mesh for the non-self-consistent bands) and 21 min (15×15×15 k-mesh for the non-self-consistent bands) on 8 vCPUs (Intel Xeon).", "Together these used 4.2 vCPU-hours."]}}